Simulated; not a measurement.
{"formula": "In2Sn4Bi", "space_group": "Cmmm", "property": "plasma frequency and Fermi velocity", "method": {"name": "r²SCAN", "program": "The DFT code and BoltzTraP2 26.3.1", "known_error": "In our tests on 28 metals, its plasma frequencies missed the measured ones by 13% in the median and were mostly too high, most of all in the magnets Fe and FeSn, at 1.7 and 2.6 times the measured."}, "notes": ["BoltzTraP2 interpolated the bands from 11730 irreducible k-points. The sums over the Fermi surface are at 300 K, without spin–orbit coupling. The plasma frequency is Drude's, unscreened. All electrons are taken to have one mean free path λ, which isn't calculated. Correlations that make electrons heavier are left out.", "The remaining notes are on the crystal's structure and ground state.", "r²SCAN puts grey tin, the reference for Sn, about 0.1 eV per atom too far below white tin, the metal (against the real difference in Mehl et al., arXiv:2010.07168). So a metal's formation energy can be about 0.1 eV too high for each Sn atom, as our fit to measured intermetallics also finds, with a wide scatter. That changes its energy above the hull only where elemental Sn is a competing phase."], "values": {"plasma_frequency_eV": 7.4, "rms_fermi_velocity_1e5_m_per_s": 10.8, "resistivity_times_mean_free_path_1e-16_ohm_m2": 10.2, "lowest_plasma_frequency_eV": 5.41, "highest_plasma_frequency_eV": 9.25, "resistivity_times_mean_free_path_along_best_axis_1e-16_ohm_m2": 6.89, "resistivity_times_mean_free_path_along_worst_axis_1e-16_ohm_m2": 17.9}, "structure": {"cell": {"a": 3.433, "b": 28.98, "c": 4.005}, "sites": [["In", "4i", 0, 0.2054, 0], ["Sn", "4i", 0, 0.0747, 0], ["Sn", "4j", 0, 0.3577, 0.5], ["Bi", "2c", 0.5, 0, 0.5]], "relaxed_in": "r²SCAN", "starting_structure": "a calculated one from the Alexandria database"}, "ground_state": {"method": "r²SCAN", "program": "dft", "energy_above_hull_meV_per_atom": 204, "magnetic_order": "none"}, "notes_on_the_results": {"notes": ["The plasma frequency is 9.25 eV along a, 7.02 along c and 5.41 along b, with a root mean square of 7.40. On their own k-mesh, these sums have 0.51 states per eV and atom at the Fermi level.", "The resistivity times λ is 6.89 × 10⁻¹⁶ Ω m² along a, 10.7 along c and 17.9 along b, with a harmonic mean of 10.2."]}, "run_times": {"this_property": ["r²SCAN single point with band energies, 17 runs (7 atoms, 384 k-points): from 9 s (bands at 320 k-points) to 77 s (bands at 1,955 k-points) on 16 vCPUs, summing to 7.6 min.", "BoltzTraP2, band interpolation and Boltzmann transport, 4 runs (7 atoms, 9 bands): from 17 s (550 irreducible k-points) to 25 s (1,302 irreducible k-points) on 4 vCPUs (AMD EPYC), summing to 86 s.", "BoltzTraP2, band interpolation and Boltzmann transport, 2 runs (7 atoms, 9 bands): 63 s (4,032 irreducible k-points) and 9.7 min (11,730 irreducible k-points) on 32 vCPUs.", "Together these used 7.9 vCPU-hours."]}}